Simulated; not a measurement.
{"material": "Pt(111) on SiO₂(111) (α-cristobalite structure)", "family": "metal films on oxides and halides", "design": {"metal": "Pt(111)", "substrate": "cristobalite-SiO2(111)"}, "interface": "Pt(111) on SiO₂(111) (α-cristobalite structure)", "metal_structure": "fcc", "model": "A clean film on a clean face, at 0 K. It is strained to a common cell with at least six of its atoms to a layer, and never to a smaller one or a multiple of that, even where the two lattices match, so it usually meets the face at many different sites. The work of adhesion is the work to part them, or twice the metal's surface energy if that is less. The contact angle follows from it by the Young–Dupré equation.", "method": "r²SCAN+rVV10 with PAW, in the DFT code. The learned potential PET-MAD searched for the face's reconstruction and the film's placing, and DFT relaxed the lowest that it found, with the ceramic's lower half held and the film's outer layers rigid. There is no dipole correction. The film was laid on two reconstructions. The first is from a search of the face's smallest cell, and the second is the lowest that fits this cell from further searches, of larger cells too. The work is counted from the more stable interface, which is the second, to the lower of the two bare slabs and of the two free films. The structures, the distances and the work before the sides relax are that interface's. Each material's crystal, the ceramic's surface energy and the metal's were calculated once beforehand, and aren't among this design's timed runs. The crystals are from the DFT code, and a surface energy whose method isn't given above is from the DFT code.", "check_against_measurements": {"summary": "The work of adhesion was compared with published wetting, mostly read at second hand (Harding 1970, Ogino 1973, Li 1992, Gladkikh 2015, and others). Nearly all is of liquid drops, whose works were divided by 0.78, the median ratio of the liquids' measured tensions to the calculated surface energies. On 46 pairs, changes were 0.73 J/m² off, against 0.84 for predicting none, but changes of substrate alone were no better than predicting none, and Fe, Co and Ni on silica came out about 1 J/m² too low. So the least change is supported only for a change of metal. A single contact angle, fitted to all pairs, does better, at 0.60. Pairs that reacted in the laboratory were left out, though some are allowed here, such as Ti on MgO. The angle was not scored, and the height and the barrier are unchecked. Three pairs that were found later, on Y₂O₃ and BaTiO₃, were missed by 0.4 to 0.6 J/m², and leave those figures nearly as they are. Only 16 of the listed crystals were compared, so the rest are unchecked, as are films of Sb, Bi and compounds.", "properties": {"work of adhesion": {"bar": "missed, with an error in a change of 0.73 J/m² where at most 0.45 was allowed, and 73% of signs right where 80% were needed", "least_change_taken_as_resolved": "0.8 J/m²"}}, "failed": {"a work of adhesion's change between two substrates": "an error in a change of 0.68 J/m², against a bar of 0.45 and 0.60 for predicting no change"}}, "known_limit": "The work to part is the strained film's, while the metal's surface energy is the unstrained one. The contact angle, the cap on the work of adhesion and any interface energy therefore mix the two, and may be biased where the strain changes the film's area by over 5%, as it does in this cell. The size of that bias wasn't calculated.", "caution": "Some of these results are doubtful; see the notes after them.", "work_of_adhesion_J_per_m2": 0.31, "work_to_part_J_per_m2": 0.31, "work_to_part_before_sides_relax_J_per_m2": 0.31, "work_to_part_by_PET_MAD_J_per_m2": 0.05, "given_back_as_sides_relax_J_per_m2": {"film": 0.0, "ceramic": 0.0}, "contact_angle_degrees": null, "metal_surface_energy_J_per_m2": 2.1, "ceramic_surface_energy_mean_of_both_faces_J_per_m2": null, "first_layer_above_highest_ceramic_atom_angstrom": 2.91, "first_layer_to_nearest_ceramic_atom": {"Pt–Si": {"least_angstrom": 3.91, "mean_angstrom": 4.28, "film_atoms": 17, "film_atoms_near_the_least": 9, "near_means_within_angstrom": 0.35}, "Pt–O": {"least_angstrom": 2.93, "mean_angstrom": 3.6, "film_atoms": 17, "film_atoms_near_the_least": 5, "near_means_within_angstrom": 0.35}}, "in_the_top_angstrom_of_a_cell_of_the_bare_face": "6 O and 4 Si, over the 2 cells that the film spans, for the reconstruction under the film", "area_angstrom2": 105.0, "film_principal_strains": [-0.0123, -0.0627], "angle_as_laid_between_film_shortest_in_plane_bond_and_face_shortest_repeat_degrees": 20.1, "k_mesh": [4, 2, 1], "electron_barrier_with_HSE06_edges_eV": 3.73, "ceramic_HSE06_gap_on_its_mesh_eV": 7.63, "barrier_range_over_the_middle_atoms_eV": 0.5, "barrier_definition": "The bulk's HSE06 conduction edge, lined up on the electrostatic potential at the slab's middle atoms, less the slab's r²SCAN+rVV10 Fermi level. The range is the span of those atoms' line-ups. That span is between single sites of a thin, relaxed slab, and isn't the mean's error. In 173 test designs the innermost atoms alone moved the mean by at most about 0.25 eV.", "crystals": ["SiO₂ is indexed in P41212, with a = 4.897 Å, c = 6.746 Å, as DFT relaxed it. It started from the Crystallography Open Database's entry 9009686, which PET-MAD relaxed first."], "structure_relaxed_by_PET_MAD": {"cell_angstrom": [[6.925, 0.0, 0.0], [0.0, 15.165, 0.0], [0.0, 0.0, 32.753]], "elements": ["Si", "Si", "O", "O", "O", "O", "O", "O", "Si", "Si", "O", "O", "O", "O", "O", "O", "Si", "Si", "O", "O", "Si", "Si", "O", "O", "Si", "Si", "O", "O", "O", "O", "O", "O", "Si", "Si", "O", "O", "O", "O", "O", "O", "Si", "Si", "O", "O", "Si", "Si", "O", "O", "Si", "Si", "O", "O", "O", "O", "O", "O", "Si", "Si", "O", "O", "O", "O", "O", "O", "Si", "Si", "O", "O", "Si", "Si", "O", "O", "Si", "Si", "O", "O", "O", "O", "O", "O", "Si", "Si", "O", "O", "O", "O", "O", "O", "Si", "Si", "O", "O", "Si", "Si", "O", "O", "Pt", "Pt", "Pt", "Pt", "Pt", "Pt", "Pt", "Pt", "Pt", "Pt", "Pt", "Pt", "Pt", "Pt", "Pt", "Pt", "Pt", "Pt", "Pt", "Pt", "Pt", "Pt", "Pt", "Pt", "Pt", "Pt", "Pt", "Pt", "Pt", "Pt", "Pt", "Pt", "Pt", "Pt", "Pt", "Pt", "Pt", "Pt", "Pt", "Pt", "Pt", "Pt", "Pt", "Pt", "Pt", "Pt", "Pt", "Pt", "Pt", "Pt", "Pt", "Pt", "Pt", "Pt", "Pt", "Pt", "Pt", "Pt", "Pt", "Pt", "Pt", "Pt", "Pt", "Pt", "Pt", "Pt", "Pt", "Pt"], "positions_angstrom": [[4.87, 2.553, 6.587], [1.407, 10.136, 6.587], [4.514, 3.784, 5.529], [1.052, 11.367, 5.529], [6.15, 6.009, 5.5], [2.687, 13.591, 5.5], [5.914, 1.303, 6.311], [2.451, 8.885, 6.311], [4.799, 5.378, 5.773], [1.336, 12.96, 5.773], [3.436, 1.876, 6.882], [6.899, 9.458, 6.882], [5.54, 3.483, 7.754], [2.077, 11.066, 7.754], [3.511, 6.26, 6.253], [0.048, 13.843, 6.253], [3.191, 7.64, 7.12], [6.654, 0.058, 7.12], [1.288, 3.142, 7.768], [4.75, 10.724, 7.768], [2.195, 1.812, 7.914], [5.657, 9.394, 7.914], [1.179, 0.565, 7.672], [4.642, 8.147, 7.672], [0.019, 3.789, 8.517], [3.481, 11.372, 8.517], [0.3, 5.366, 8.651], [3.763, 12.949, 8.651], [2.214, 7.22, 8.347], [5.677, 14.802, 8.347], [2.909, 1.812, 9.36], [6.372, 9.394, 9.36], [1.39, 6.3, 9.413], [4.853, 13.882, 9.413], [6.722, 3.077, 9.958], [3.26, 10.66, 9.958], [2.387, 5.367, 10.265], [5.85, 12.949, 10.265], [0.516, 7.231, 10.412], [3.979, 14.813, 10.412], [3.456, 1.141, 10.718], [6.918, 8.723, 10.718], [4.715, 4.555, 10.861], [1.253, 12.137, 10.861], [5.622, 3.244, 11.119], [2.16, 10.826, 11.119], [4.715, 1.932, 11.377], [1.253, 9.515, 11.377], [3.463, 5.339, 11.508], [0.0, 12.921, 11.508], [3.953, 6.815, 11.912], [0.488, 14.398, 11.914], [2.318, 1.101, 11.818], [5.781, 8.684, 11.818], [6.327, 3.448, 12.583], [2.865, 11.028, 12.584], [1.424, 0.205, 12.784], [4.888, 7.787, 12.783], [2.639, 4.715, 12.757], [6.103, 12.292, 12.754], [5.776, 6.924, 13.845], [2.313, 14.506, 13.845], [0.547, 1.276, 13.563], [4.009, 8.855, 13.565], [6.817, 2.687, 13.92], [3.355, 10.268, 13.921], [2.106, 6.174, 15.039], [5.568, 13.758, 15.03], [2.289, 4.681, 14.335], [5.754, 12.261, 14.333], [1.006, 3.706, 14.59], [4.471, 11.285, 14.589], [5.783, 7.07, 15.464], [2.319, 14.654, 15.464], [3.37, 0.72, 15.821], [6.836, 8.298, 15.823], [5.598, 2.198, 14.906], [2.138, 9.774, 14.909], [3.663, 4.146, 15.016], [0.204, 11.727, 15.014], [4.732, 1.606, 16.159], [1.271, 9.187, 16.163], [5.78, 5.498, 16.086], [2.318, 13.082, 16.09], [5.547, 0.444, 16.992], [2.086, 8.024, 17.0], [4.598, 3.011, 17.063], [1.135, 10.593, 17.063], [4.454, 4.519, 16.392], [0.99, 12.103, 16.392], [0.858, 0.012, 15.927], [4.324, 7.593, 15.934], [2.944, 6.832, 16.312], [6.404, 14.414, 16.304], [3.41, 5.52, 17.213], [6.868, 13.105, 17.206], [6.753, 11.694, 20.145], [11.237, 10.804, 20.083], [8.795, 9.915, 20.138], [7.172, 14.365, 20.146], [11.644, 13.478, 20.114], [9.202, 12.588, 20.111], [7.574, 17.046, 20.093], [5.132, 16.143, 20.136], [9.61, 15.264, 20.087], [7.977, 19.724, 20.085], [5.542, 18.821, 20.13], [10.017, 17.932, 20.124], [8.383, 22.402, 20.129], [5.943, 21.509, 20.094], [10.426, 20.609, 20.144], [6.348, 24.187, 20.101], [10.832, 23.295, 20.121], [8.071, 11.886, 22.582], [5.625, 10.988, 22.573], [10.109, 10.099, 22.57], [8.481, 14.56, 22.576], [6.032, 13.669, 22.583], [10.517, 12.772, 22.573], [8.887, 17.233, 22.569], [6.443, 16.347, 22.577], [10.923, 15.45, 22.573], [9.292, 19.911, 22.57], [6.851, 19.019, 22.569], [11.329, 18.129, 22.583], [9.699, 22.592, 22.581], [7.256, 21.692, 22.569], [4.811, 20.806, 22.571], [7.662, 24.372, 22.576], [5.22, 23.477, 22.572], [9.372, 12.122, 24.987], [6.927, 11.23, 24.987], [4.483, 10.337, 24.987], [9.779, 14.798, 24.987], [7.335, 13.906, 24.987], [4.891, 13.014, 24.987], [10.186, 17.474, 24.987], [7.742, 16.582, 24.987], [5.298, 15.69, 24.987], [10.594, 20.15, 24.987], [8.15, 19.258, 24.987], [5.705, 18.366, 24.987], [11.001, 22.826, 24.987], [8.557, 21.934, 24.987], [6.113, 21.042, 24.987], [8.964, 24.61, 24.987], [6.52, 23.718, 24.987], [6.384, 12.716, 27.253], [10.865, 11.824, 27.253], [8.421, 10.932, 27.253], [6.792, 15.392, 27.253], [11.273, 14.5, 27.253], [8.828, 13.608, 27.253], [7.199, 18.069, 27.253], [4.755, 17.176, 27.253], [9.236, 16.285, 27.253], [7.606, 20.745, 27.253], [5.162, 19.853, 27.253], [9.643, 18.961, 27.253], [8.014, 23.421, 27.253], [5.57, 22.529, 27.253], [10.051, 21.637, 27.253], [5.977, 25.205, 27.253], [10.458, 24.313, 27.253]]}, "structure_relaxed_by_DFT": {"cell_angstrom": [[6.925, 0.0, 0.0], [0.0, 15.165, 0.0], [0.0, 0.0, 32.753]], "elements": ["Si", "Si", "O", "O", "O", "O", "O", "O", "Si", "Si", "O", "O", "O", "O", "O", "O", "Si", "Si", "O", "O", "Si", "Si", "O", "O", "Si", "Si", "O", "O", "O", "O", "O", "O", "Si", "Si", "O", "O", "O", "O", "O", "O", "Si", "Si", "O", "O", "Si", "Si", "O", "O", "Si", "Si", "O", "O", "O", "O", "O", "O", "Si", "Si", "O", "O", "O", "O", "O", "O", "Si", "Si", "O", "O", "Si", "Si", "O", "O", "Si", "Si", "O", "O", "O", "O", "O", "O", "Si", "Si", "O", "O", "O", "O", "O", "O", "Si", "Si", "O", "O", "Si", "Si", "O", "O", "Pt", "Pt", "Pt", "Pt", "Pt", "Pt", "Pt", "Pt", "Pt", "Pt", "Pt", "Pt", "Pt", "Pt", "Pt", "Pt", "Pt", "Pt", "Pt", "Pt", "Pt", "Pt", "Pt", "Pt", "Pt", "Pt", "Pt", "Pt", "Pt", "Pt", "Pt", "Pt", "Pt", "Pt", "Pt", "Pt", "Pt", "Pt", "Pt", "Pt", "Pt", "Pt", "Pt", "Pt", "Pt", "Pt", "Pt", "Pt", "Pt", "Pt", "Pt", "Pt", "Pt", "Pt", "Pt", "Pt", "Pt", "Pt", "Pt", "Pt", "Pt", "Pt", "Pt", "Pt", "Pt", "Pt", "Pt", "Pt"], "positions_angstrom": [[4.87, 2.553, 6.587], [1.407, 10.136, 6.587], [4.514, 3.784, 5.529], [1.052, 11.367, 5.529], [6.15, 6.009, 5.5], [2.687, 13.591, 5.5], [5.914, 1.303, 6.311], [2.451, 8.885, 6.311], [4.799, 5.378, 5.773], [1.336, 12.96, 5.773], [3.436, 1.876, 6.882], [6.899, 9.458, 6.882], [5.54, 3.483, 7.754], [2.077, 11.066, 7.754], [3.511, 6.26, 6.253], [0.048, 13.843, 6.253], [3.191, 7.64, 7.12], [6.654, 0.058, 7.12], [1.288, 3.142, 7.768], [4.75, 10.724, 7.768], [2.195, 1.812, 7.914], [5.657, 9.394, 7.914], [1.179, 0.565, 7.672], [4.642, 8.147, 7.672], [0.019, 3.789, 8.517], [3.481, 11.372, 8.517], [0.3, 5.366, 8.651], [3.763, 12.949, 8.651], [2.214, 7.22, 8.347], [5.677, 14.802, 8.347], [2.909, 1.812, 9.36], [6.372, 9.394, 9.36], [1.39, 6.3, 9.413], [4.853, 13.882, 9.413], [6.722, 3.077, 9.958], [3.26, 10.66, 9.958], [2.387, 5.367, 10.265], [5.85, 12.949, 10.265], [0.516, 7.231, 10.412], [3.979, 14.813, 10.412], [3.456, 1.141, 10.718], [6.918, 8.723, 10.718], [4.715, 4.555, 10.861], [1.253, 12.137, 10.861], [5.622, 3.244, 11.119], [2.16, 10.826, 11.119], [4.715, 1.932, 11.377], [1.253, 9.515, 11.377], [3.463, 5.339, 11.508], [0.0, 12.921, 11.508], [3.948, 6.818, 11.903], [0.485, 14.4, 11.904], [2.316, 1.098, 11.813], [5.779, 8.68, 11.814], [6.333, 3.45, 12.576], [2.87, 11.031, 12.576], [1.422, 0.202, 12.786], [4.885, 7.784, 12.786], [2.649, 4.7, 12.75], [6.111, 12.28, 12.747], [5.766, 6.92, 13.845], [2.305, 14.504, 13.844], [0.536, 1.271, 13.554], [4.0, 8.852, 13.555], [6.817, 2.686, 13.917], [3.355, 10.268, 13.918], [2.11, 6.169, 15.022], [5.573, 13.755, 15.012], [2.295, 4.674, 14.333], [5.758, 12.255, 14.33], [1.011, 3.698, 14.581], [4.474, 11.28, 14.581], [5.784, 7.063, 15.472], [2.322, 14.646, 15.471], [3.371, 0.718, 15.809], [6.834, 8.298, 15.81], [5.598, 2.194, 14.893], [2.137, 9.772, 14.895], [3.668, 4.137, 15.008], [0.207, 11.718, 15.003], [4.736, 1.601, 16.153], [1.274, 9.182, 16.155], [5.781, 5.489, 16.078], [2.319, 13.072, 16.077], [5.55, 0.437, 16.971], [2.086, 8.016, 16.976], [4.606, 3.006, 17.043], [1.143, 10.587, 17.041], [4.455, 4.512, 16.389], [0.992, 12.096, 16.386], [0.86, 0.008, 15.922], [4.322, 7.588, 15.927], [2.944, 6.822, 16.304], [6.406, 14.406, 16.295], [3.406, 5.51, 17.193], [6.865, 13.095, 17.179], [6.774, 11.639, 20.13], [11.257, 10.748, 20.088], [8.811, 9.863, 20.118], [7.186, 14.314, 20.123], [11.662, 13.42, 20.112], [9.22, 12.534, 20.096], [7.592, 16.989, 20.095], [5.149, 16.094, 20.12], [9.629, 15.205, 20.081], [7.997, 19.665, 20.096], [5.556, 18.773, 20.113], [10.035, 17.879, 20.115], [8.403, 22.349, 20.116], [5.963, 21.453, 20.084], [10.442, 20.563, 20.115], [6.368, 24.128, 20.096], [10.849, 23.243, 20.107], [8.068, 11.894, 22.53], [5.62, 10.998, 22.531], [10.106, 10.108, 22.527], [8.477, 14.57, 22.528], [6.029, 13.678, 22.531], [10.511, 12.784, 22.532], [8.881, 17.244, 22.528], [6.439, 16.356, 22.527], [10.917, 15.461, 22.526], [9.288, 19.921, 22.524], [6.846, 19.031, 22.53], [11.326, 18.138, 22.529], [9.697, 22.598, 22.526], [7.251, 21.704, 22.528], [4.809, 20.815, 22.521], [7.659, 24.381, 22.526], [5.217, 23.488, 22.529], [9.362, 12.141, 24.927], [6.918, 11.249, 24.927], [4.474, 10.357, 24.927], [9.769, 14.818, 24.927], [7.325, 13.925, 24.927], [4.881, 13.033, 24.927], [10.177, 17.494, 24.927], [7.733, 16.602, 24.927], [5.288, 15.71, 24.927], [10.584, 20.17, 24.927], [8.14, 19.278, 24.927], [5.696, 18.386, 24.927], [10.992, 22.846, 24.927], [8.547, 21.954, 24.927], [6.103, 21.062, 24.927], [8.955, 24.63, 24.927], [6.51, 23.738, 24.927], [6.375, 12.736, 27.193], [10.856, 11.844, 27.193], [8.412, 10.952, 27.193], [6.782, 15.412, 27.193], [11.263, 14.52, 27.193], [8.819, 13.628, 27.193], [7.189, 18.088, 27.193], [4.745, 17.196, 27.193], [9.226, 16.304, 27.193], [7.597, 20.765, 27.193], [5.152, 19.872, 27.193], [9.634, 18.98, 27.193], [8.004, 23.441, 27.193], [5.56, 22.549, 27.193], [10.041, 21.657, 27.193], [5.967, 25.225, 27.193], [10.448, 24.333, 27.193]]}, "notes_on_the_results": {"warnings": ["The face's reconstructions come from short searches, so the film or the bare face may prefer yet another."], "why_null": "Values of ceramic_surface_energy_mean_of_both_faces_J_per_m2 and contact_angle_degrees that aren't known to be sound are left out."}, "run_times": ["search of a film's placings with PET-MAD (164 atoms): 151 s on 16 vCPUs (AMD EPYC).", "r²SCAN+rVV10 relaxation of a slab, 5 runs (68 to 164 atoms): 123 to 612 s each on 16 vCPUs (AMD EPYC, Intel Xeon).", "r²SCAN+rVV10 single point of a bare slab, 2 runs (96 atoms): 45 to 65 s each on 16 vCPUs (AMD EPYC, Intel Xeon).", "r²SCAN+rVV10 single point of a bare film in the DFT code, 2 runs (68 atoms): 98 to 181 s each on 16 vCPUs (AMD EPYC, Intel Xeon).", "r²SCAN+rVV10 single point of a joined cell (164 atoms): 203 s on 16 vCPUs (Intel Xeon).", "r²SCAN+rVV10 single point of a crystal (12 atoms): 11 s on 16 vCPUs (Intel Xeon).", "HSE06 single point of a crystal (12 atoms): 13 s on 16 vCPUs (AMD EPYC).", "search of a film's placings with PET-MAD (164 atoms): 142 s on 16 vCPUs (AMD EPYC).", "r²SCAN+rVV10 relaxation of a joined cell (164 atoms): 419 s on 32 vCPUs (Intel Xeon).", "r²SCAN+rVV10 relaxation of a bare slab, 2 runs (96 atoms): 64 to 265 s each on 16 vCPUs (AMD EPYC, Intel Xeon).", "r²SCAN+rVV10 relaxation of a bare film in the DFT code, 2 runs (68 atoms): 249 to 707 s each on 16 vCPUs (AMD EPYC, Intel Xeon).", "r²SCAN+rVV10 single point of a joined cell (164 atoms): 124 s on 32 vCPUs (Intel Xeon)."]}